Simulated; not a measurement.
{"formula": "NaSc(HPO4)2", "space_group": "Cc", "property": "surface energy and band edges", "of": {"face": "(1 1 -1)", "terminations": ["Na, with H at 0.22 Å and O at 0.49 Å beneath it as cut", "ScO, with O at 0.91 Å beneath it as cut"]}, "method": {"name": "r²SCAN on a slab", "program": "dft"}, "notes": ["The cut isn't flat, but goes round some atoms.", "The cut breaks 5.8 Na–O (2.45 to 3.06 Å) and 5.8 Sc–O (2.00 to 2.13 Å) bonds per nm², besides 1.2 H···O (1.73 Å) hydrogen bonds, for the two new faces together.", "The slab's two sides differ, so its energy and stress are their means, and any pair of numbers is in the order of the terminations.", "The slab is bare and stoichiometric. A learned potential (PET-OMat) chose its cut.", "The remaining notes are on the crystal's structure and ground state.", "The gap in r²SCAN is typically 20 to 30% too narrow, by our tests."], "caution": "Some of these results are doubtful; see the notes after them.", "structure": {"cell": {"a": 10.41, "b": 16.367, "c": 9.067, "beta": 122.83}, "sites": [["Na", "4a", 0, 0.1726, 0], ["Na", "4a", 0.0625, 0.311, 0.5822], ["Sc", "4a", 0.4321, 0.1118, 0.3296], ["Sc", "4a", 0.4593, 0.3645, 0.8644], ["H", "4a", 0.2472, 0.0615, 0.9674], ["H", "4a", 0.2437, 0.384, 0.1572], ["H", "4a", 0.3259, 0.4915, 0.4528], ["H", "4a", 0.3732, 0.0783, 0.7653], ["P", "4a", 0.1182, 0.0018, 0.7166], ["P", "4a", 0.139, 0.4838, 0.6911], ["P", "4a", 0.2646, 0.2749, 0.0404], ["P", "4a", 0.3352, 0.1904, 0.6165], ["O", "4a", 0.0022, 0.0411, 0.5411], ["O", "4a", 0.0504, 0.0766, 0.2363], ["O", "4a", 0.0979, 0.4543, 0.0461], ["O", "4a", 0.0972, 0.2939, 0.9], ["O", "4a", 0.1462, 0.0663, 0.8612], ["O", "4a", 0.1656, 0.1915, 0.5489], ["O", "4a", 0.2292, 0.4646, 0.3658], ["O", "4a", 0.2449, 0.4163, 0.702], ["O", "4a", 0.2724, 0.0144, 0.2377], ["O", "4a", 0.2815, 0.1898, 0.1179], ["O", "4a", 0.3154, 0.6626, 0.6978], ["O", "4a", 0.3676, 0.2859, 0.9711], ["O", "4a", 0.362, 0.1594, 0.478], ["O", "4a", 0.4089, 0.2739, 0.68], ["O", "4a", 0.4204, 0.1328, 0.7847], ["O", "4a", 0.4959, 0.0559, 0.1678]], "relaxed_in": "r²SCAN", "starting_structure": "a measured one from the Crystallography Open Database", "slab": {"atoms": 168, "thickness_A": 22.5, "surface_cell": {"a": 9.39, "b": 9.7, "gamma": 108.3}}}, "values": {"mean_surface_energy_J_per_m2": null, "ionisation_energy_eV": null, "electron_affinity_eV": null}, "ground_state": {"method": "r²SCAN", "program": "dft", "energy_above_hull_meV_per_atom": 0, "magnetic_order": "none"}, "notes_on_the_results": {"notes": ["As cut, the slab has an electric field inside, from a polar cut or from charge that passes between its sides, and it wasn't relaxed. Another termination of this face needn't have one. Such a field tilts a slab's levels, and makes its energy depend on its thickness. So its figures are unreliable, and none is given as a value."], "on_the_method": {"known_error": "None applies, since it gives no value."}}, "run_times": {"this_property": ["The learned potential PET-OMat, first guess at the structure, which DFT may not use (56 atoms): 75 s on 4 vCPUs (AMD EPYC).", "The learned potential PET-OMat, screening and relaxations of candidate slabs, 6 runs: from 7.0 min (at most 128 atoms, 1 face) to 32 min (at most 200 atoms, 7 faces) on 16 vCPUs (AMD EPYC), summing to 84 min.", "r²SCAN relaxation in a fixed cell, 2 runs (4 k-points, cell with vacuum): 71 s (168 atoms, 8 steps) and 86 s (112 atoms, 11 steps) on 16 vCPUs (AMD EPYC).", "r²SCAN single point, 26 runs: from 16 s (56 atoms, 20 k-points) to 15 min (168 atoms, 30 k-points, cell with vacuum) on 16 vCPUs, summing to 1.8 h.", "r²SCAN single point with band energies, 2 runs: 9 s (56 atoms, 16 k-points, bands at 1 k-point) and 6.7 min (168 atoms, 9 k-points, bands at 14 k-points, cell with vacuum) on 16 vCPUs.", "r²SCAN single point with band energies (56 atoms, 8 k-points, bands at 1 k-point): 36 s on 4 vCPUs (Intel Xeon).", "HSE06 single point with band energies (56 atoms, 8 k-points, bands at 2 k-points): 40 s on 16 vCPUs (AMD EPYC).", "HSE06 single point (112 atoms, 4 k-points, cell with vacuum): 6.0 min on 16 vCPUs (Intel Xeon).", "Together these used 56 vCPU-hours.", "These runs were for 8 cuts of its faces together."]}}